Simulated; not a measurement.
{"formula": "NdH2Br", "space_group": "R-3m", "property": "band gap", "method": {"name": "HSE06, without phonons or spin–orbit coupling", "program": "our DFT code", "known_error": "In our tests on six semiconductors with 4f electrons in the core, HSE06's gap was narrower than the measured one, mostly an edge of absorption, by 0.35 eV on average and by up to 0.6."}, "notes": ["HSE06's band edges were sought on its k-mesh, at points where the ground state's bands lie at or near their edges, and where its own levels pointed to a narrower gap. So a place that symmetry doesn't fix is usually taken from those bands, and is only rough.", "Real 4f levels can lie within the gap, and absorb light below it.", "Coordinates of k are in the reciprocal axes of the conventional cell.", "The remaining notes are on the crystal's structure and ground state.", "Nd is calculated as trivalent, with its 4f electrons held in the core, so their moment and levels are left out. Its PAW file is pslibrary's, regenerated with an added f projector that was set by agreement with VASP."], "structure": {"cell": {"a": 3.916, "c": 31.342}, "sites": [["Nd", "6c", 0, 0, 0.113], ["H", "6c", 0, 0, 0.1874], ["H", "6c", 0, 0, 0.4533], ["Br", "6c", 0, 0, 0.2833]], "relaxed_in": "r²SCAN+rVV10", "starting_structure": "a calculated one, made by putting other elements into a structure from the Materials Project or the Crystallography Open Database and relaxing it with the learned potential PET-OMat"}, "values": {"band_gap_eV": 2.49, "gap_type": "indirect", "valence_top_at": "Γ", "conduction_bottom_at": "near k = (0.1, 0.1, 0)", "least_direct_gap_eV": 2.71, "least_direct_gap_at": "Γ"}, "ground_state": {"method": "r²SCAN+rVV10", "program": "our DFT code", "energy_above_hull_meV_per_atom": 0, "band_gap_eV": 2.1, "magnetic_order_without_4f_moments": "none"}, "run_times": {"this_property": ["Our DFT code, HSE06 single point with band energies (8 atoms, 100 k-points, bands at 3 k-points): 6.0 min on 16 vCPUs (Intel Xeon)."]}}